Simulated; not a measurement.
{"formula": "Li2MnCl5", "space_group": "Cm", "property": "magnetic ordering temperature, exchange couplings and magnons", "method": {"name": "r²SCAN+U (U = 1.7 eV on Mn) fit to collinear orders' energies, with a classical Monte Carlo", "program": "The DFT code and UppASD 6.0.2", "known_error": "On oxides and fluorides with a U it was mostly too low, and came within a quarter of the measured ordering temperature for 7 of 9 in our first test but only 1 of 11 in a second, where it gave 0.1 to 2 times the measured one, and it was far too high for a ferromagnetic iodide."}, "notes": ["These values belong to the calculated collinear order, which may well not be the real one, and another order would have others.", "The couplings are from the energies of collinear orders, with the relaxed crystal held. 16 runs were made, in cells of up to 32 atoms. The k-meshes have 12 to 32 points.", "The Curie–Weiss temperature is much rougher than an ordering temperature, and can have the wrong sign where couplings compete.", "A coupling's neighbours are the number of such pairs that an atom of its first site has, on average.", "With the same couplings, quantum spins S would have mean-field and Curie–Weiss temperatures (S + 1)/S times as large as these classical ones.", "With a U the couplings and magnons may still be too strong. Classical spins order too low, which can hide that in the temperature.", "The remaining notes are on the crystal's structure and ground state.", "In our tests on five chlorides and bromides, the gap in r²SCAN with a U was up to 1.5 eV too narrow.", "r²SCAN+U can choose the wrong magnetic order, or give one to a crystal that really has none."], "caution": "Some of these results are doubtful; see the notes after them.", "structure": {"cell": {"a": 9.877, "b": 8.153, "c": 5.766, "beta": 126.32}, "sites": [["Li", "4b", 0, 0.211, 0], ["Mn", "2a", 0.2028, 0, 0.811], ["Cl", "2a", 0.1703, 0, 0.3502], ["Cl", "2a", 0.4914, 0, 0.1092], ["Cl", "2a", 0.9226, 0, 0.6204], ["Cl", "4b", 0.2083, 0.2776, 0.8702]], "relaxed_in": "r²SCAN+U (U = 1.7 eV on Mn)", "starting_structure": "a calculated one from the Alexandria database"}, "values": {"neel_temperature_K": null, "mean_field_temperature_K": 36, "curie_weiss_temperature_K": -33, "model_keeps_the_order": null, "magnon_bandwidth_meV": null, "mean_spins_with_what_they_induce_μB": {"Mn": 4.0}, "chief_couplings": [{"pair": "Mn–Mn", "distance_Å": 5.77, "neighbours": 2, "spins": "opposed", "J_meV": -4.57}, {"pair": "Mn–Mn", "distance_Å": 6.4, "neighbours": 4, "spins": "parallel", "J_meV": 0.08}, {"pair": "Mn–Mn", "distance_Å": 7.96, "neighbours": 2, "spins": "opposed", "J_meV": 0.08}]}, "ground_state": {"method": "r²SCAN+U", "program": "dft", "energy_above_hull_meV_per_atom": 37, "magnetic_order": "antiferromagnetic"}, "notes_on_the_results": {"notes": ["They are fitted to E = −Σ J e·e over pairs of unit vectors, so a positive J favours parallel spins. There are 5 couplings, out to 8.2 Å, which take in those of longer bonds. Of the couplings, 2 are too small to tell from none, and taken as none. The fit misses the energies by 0.08 meV per spin, where those energies span 9.4 meV per spin.", "All of one atom's couplings add up to: Mn +9.30 meV. In such a sum each counts as positive where it favours this order. In the model, parallel spins lie 9.0 meV per spin above this order, with the structure held.", "Cooled in UppASD, the model ends in a spiral or canted state, 0.03 meV per spin below this order. That gain is 0.7% of the cooled state's energy. In that state the Mn–Mn pairs at 6.40 Å that are parallel in this order have a mean cosine of +0.53, and the Mn–Mn pairs at 7.96 Å that are opposed in this order have a mean cosine of +0.46. The gain is under twice what the fit misses its own energies by, so it doesn't show which state is really lower.", "In a classical Monte Carlo (UppASD) the cooled state orders at 6.8 K, against 36 K in mean field. Since that state isn't the collinear order that was calculated, only the mean-field figure, which is nearly the same for both, is given as a value. In one direction the order has next to no stiffness, so the Monte Carlo's figure depends much on the shape of the sample that was simulated, and isn't given as a value."]}, "run_times": {"this_property": ["r²SCAN+U single point, 8 runs (16 atoms, spin-polarised): from 26 s to 42 s (both of those: 24 k-points) on 4 vCPUs (Intel Xeon), summing to 4.2 min.", "r²SCAN+U single point, 8 runs (spin-polarised): from 8 s (16 atoms, 32 k-points) to 30 s (32 atoms, 18 k-points) on 16 vCPUs, summing to 2.2 min.", "UppASD, classical Heisenberg Monte Carlo temperature scan with the model's ground state (2 spins and 8 couplings per cell, supercells of some thousands of spins): 65 s on 16 vCPUs (AMD EPYC).", "Together these used 70 vCPU-minutes."]}}